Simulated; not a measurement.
{"formula": "CuMg14ZnO16", "space_group": "P4/mmm", "property": "magnetic ground state among collinear orders", "method": {"name": "r²SCAN", "program": "dft", "known_error": "On insulators without a U in our tests, it told rightly whether a magnet has a net moment or is an antiferromagnet in 124 of 135, missed measured ordered moments by 0.4 μB on average, and gave an order to 9 of 22 that really have none. Its competing phases and elements may have used any of our builds. Put on one zero, their energies agreed within 0.13 meV per atom in nine of ten, but about one magnetic run in fifty ended in another state."}, "notes": ["The moments are spins alone, and a site's is that within a sphere whose radius is about 0.4 of its atom's shortest bond.", "A label such as O5 counts that element's sites, in the structure's order."], "caution": "Some of these results are doubtful; see the notes after them.", "values": {"magnetic_order": "antiferromagnetic", "kind_of_order_is_decided_in_this_method": true, "net_moment_μB_per_formula_unit": 0.0, "site_moments_μB": {"Cu": [0.6, -0.6], "O5": [0.08, -0.08, 0.0]}, "list_of_orders_from_another_structure_or_filling": [{"order": "the ground state's order (spins opposed in all of the Cu–Cu pairs at 4.20 Å, none at 8.36 Å and none at 8.51 Å)", "energy_meV_per_magnetic_atom": -10.3}, {"order": "spins opposed in all of the Cu–Cu pairs at 4.20 Å, none at 8.36 Å and all at 8.51 Å", "energy_meV_per_magnetic_atom": -10.2}, {"order": "spins opposed in all of the Cu–Cu pairs at 4.20 Å, all at 8.36 Å and all at 8.51 Å", "energy_meV_per_magnetic_atom": -10.2}, {"order": "spins opposed in all of the Cu–Cu pairs at 4.20 Å, all at 8.36 Å and none at 8.51 Å", "energy_meV_per_magnetic_atom": -10.2}, {"order": "parallel spins", "energy_meV_per_magnetic_atom": 0}]}, "structure": {"cell": {"a": 8.431, "c": 4.202}, "sites": [["Cu", "1a", 0, 0, 0], ["Mg", "2f", 0, 0.5, 0], ["Mg", "4j", 0.2495, 0.2495, 0], ["Mg", "4m", 0.2495, 0, 0.5], ["Mg", "4o", 0.2498, 0.5, 0.5], ["Zn", "1c", 0.5, 0.5, 0], ["O", "1b", 0, 0, 0.5], ["O", "1d", 0.5, 0.5, 0.5], ["O", "2e", 0, 0.5, 0.5], ["O", "4k", 0.2498, 0.2498, 0.5], ["O", "4l", 0.2523, 0, 0], ["O", "4n", 0.2469, 0.5, 0]], "relaxed_in": "r²SCAN", "starting_structure": "a calculated one from the Alexandria database"}, "ground_state": {"method": "r²SCAN", "program": "dft", "energy_above_hull_meV_per_atom": 22}, "notes_on_the_results": {"notes": ["By their coarse meshes of k-points, the list's energies can be several meV off.", "The runs in the list of orders had another structure, spin state or filling of the orbitals than the ground state, so their energies don't measure the coupling of its spins.", "Spins are opposed in all of the Cu–Cu pairs at 4.20 Å. The spins form alternating (001) layers, 4.2 Å apart. The pairs that O bridges at over 140° are Cu–O–Cu at 4.20 Å (180°), all opposed.", "This is the lowest state found from 19 collinear starts. The list's distances and energies, per Cu, are from rougher runs with fewer k-points, on one structure close to the final one. With the two compared states relaxed and with the full k-points, this state lies 4.2 meV per Cu below parallel spins. The list leaves out further states, from −0.1 up.", "Parallel spins gain 31 meV per Cu on leaving the crystal's symmetry, under which the electrons share a degenerate level's orbitals equally. That comes from filling some of those orbitals rather than others, together with the distortion, and mostly from the filling if the atoms hardly move. The comparison of the orders allows for it.", "A distortion to a lower symmetry strains the crystal by up to 0.9% and shifts atoms by up to 0.07 Å, which is averaged out in the structure that is given. Before that averaging, Cu has 6 O (2 at 2.04, 2 at 2.10 and 2 at 2.22 Å).", "Without a U, the gap in r²SCAN of a compound with moments on an open d shell can be several times too narrow."]}}